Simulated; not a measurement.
{"formula": "C13H9ClN2O2S", "space_group": "P-1", "property": "electric field gradients and quadrupole couplings", "method": {"name": "r²SCAN+rVV10", "program": "dft", "known_error": "In our tests on 74 crystals, 83 quadrupole couplings of various elements lay typically 10% from the measured ones, and within 25% four times in five, though small ones can be far off."}, "notes": ["The gradients are for atoms at rest. Vzz is the tensor's principal value of largest size. A coupling is the size of eQVzz/h, for the isotope's tabulated quadrupole moment Q (Stone, IAEA, INDC(NDS)-0833, 2021). A site's number counts its element's sites in the structure's order.", "Our tests had no ²H, and no ¹⁴N in a molecule. Where water or a CH₃, NH₃ or NH₄ group turns, a measured coupling is an average, and can be far smaller.", "The remaining notes are on the crystal's structure and ground state.", "In a crystal of molecules, the gap in r²SCAN+rVV10 was typically 35 to 45% narrower than by G₀W₀ in our tests."], "caution": "Some of these results are doubtful; see the notes after them.", "structure": {"cell": {"a": 7.173, "b": 7.594, "c": 11.052, "alpha": 95.17, "beta": 99.03, "gamma": 96.93}, "sites": [["C", "2i", -0.0015, 0.371, 0.1503], ["C", "2i", 0.0417, 0.2133, 0.9581], ["C", "2i", 0.0725, 0.7419, 0.9566], ["C", "2i", 0.1914, 0.4427, 0.1729], ["C", "2i", 0.2324, 0.2863, 0.9824], ["C", "2i", 0.2562, 0.1312, 0.3894], ["C", "2i", 0.3091, 0.4006, 0.0883], ["C", "2i", 0.3362, 0.2172, 0.5045], ["C", "2i", 0.349, 0.7421, 0.5469], ["C", "2i", 0.3789, 0.1099, 0.3046], ["C", "2i", 0.4273, 0.8275, 0.6639], ["C", "2i", 0.4323, 0.6282, 0.3347], ["C", "2i", 0.4705, 0.7192, 0.4623], ["H", "2i", 0.0157, 0.8747, 0.1253], ["H", "2i", 0.094, 0.5952, 0.785], ["H", "2i", 0.1055, 0.0816, 0.3659], ["H", "2i", 0.1517, 0.5721, 0.336], ["H", "2i", 0.1981, 0.6935, 0.5245], ["H", "2i", 0.323, 0.2541, 0.9162], ["H", "2i", 0.3232, 0.0452, 0.2123], ["H", "2i", 0.3358, 0.8465, 0.7316], ["H", "2i", 0.4579, 0.4548, 0.1055], ["O", "2i", 0.0923, 0.3953, 0.6043], ["O", "2i", 0.1554, 0.115, 0.685], ["N", "2i", 0.2553, 0.5527, 0.2848], ["N", "2i", 0.4197, 0.3752, 0.722], ["S", "2i", 0.2279, 0.2714, 0.6329], ["Cl", "2i", 0.3127, 0.8287, 0.9852]], "relaxed_in": "r²SCAN+rVV10", "starting_structure": "a measured one from the Crystallography Open Database"}, "values": {"sites": {"C1": {"Vzz_1e21_V_per_m2": 1.85, "asymmetry": 0.17}, "C2": {"Vzz_1e21_V_per_m2": 2.38, "asymmetry": 0.31}, "C3": {"Vzz_1e21_V_per_m2": -3.59, "asymmetry": 0.68}, "C4": {"Vzz_1e21_V_per_m2": -3.06, "asymmetry": 0.15}, "C5": {"Vzz_1e21_V_per_m2": 3.29, "asymmetry": 0.07}, "C6": {"Vzz_1e21_V_per_m2": 3.14, "asymmetry": 0.27}, "C7": {"Vzz_1e21_V_per_m2": 2.56, "asymmetry": 0.48}, "C8": {"Vzz_1e21_V_per_m2": -2.15, "asymmetry": 0.26}, "C9": {"Vzz_1e21_V_per_m2": 3.18, "asymmetry": 0.22}, "C10": {"Vzz_1e21_V_per_m2": 3.31, "asymmetry": 0.08}, "C11": {"Vzz_1e21_V_per_m2": 3.45, "asymmetry": 0.11}, "C12": {"Vzz_1e21_V_per_m2": 2.63, "asymmetry": 0.56}, "C13": {"Vzz_1e21_V_per_m2": 1.99, "asymmetry": 0.83}, "H1": {"Vzz_1e21_V_per_m2": 2.92, "asymmetry": 0.06, "isotope": "2H", "quadrupole_coupling_size_MHz": 0.202, "highest_NQR_line_MHz": 0.155}, "H2": {"Vzz_1e21_V_per_m2": 2.81, "asymmetry": 0.09, "isotope": "2H", "quadrupole_coupling_size_MHz": 0.194, "highest_NQR_line_MHz": 0.15}, "H3": {"Vzz_1e21_V_per_m2": 2.75, "asymmetry": 0.07, "isotope": "2H", "quadrupole_coupling_size_MHz": 0.19, "highest_NQR_line_MHz": 0.146}, "H4": {"Vzz_1e21_V_per_m2": 3.16, "asymmetry": 0.22, "isotope": "2H", "quadrupole_coupling_size_MHz": 0.218, "highest_NQR_line_MHz": 0.175}, "H5": {"Vzz_1e21_V_per_m2": 2.77, "asymmetry": 0.09, "isotope": "2H", "quadrupole_coupling_size_MHz": 0.191, "highest_NQR_line_MHz": 0.148}, "H6": {"Vzz_1e21_V_per_m2": 2.84, "asymmetry": 0.05, "isotope": "2H", "quadrupole_coupling_size_MHz": 0.196, "highest_NQR_line_MHz": 0.15}, "H7": {"Vzz_1e21_V_per_m2": 2.84, "asymmetry": 0.06, "isotope": "2H", "quadrupole_coupling_size_MHz": 0.196, "highest_NQR_line_MHz": 0.15}, "H8": {"Vzz_1e21_V_per_m2": 2.87, "asymmetry": 0.06, "isotope": "2H", "quadrupole_coupling_size_MHz": 0.198, "highest_NQR_line_MHz": 0.152}, "H9": {"Vzz_1e21_V_per_m2": 2.87, "asymmetry": 0.06, "isotope": "2H", "quadrupole_coupling_size_MHz": 0.199, "highest_NQR_line_MHz": 0.152}, "O1": {"Vzz_1e21_V_per_m2": 12.2, "asymmetry": 0.05, "isotope": "17O", "quadrupole_coupling_size_MHz": 7.57, "highest_NQR_line_MHz": 2.27}, "O2": {"Vzz_1e21_V_per_m2": 12.0, "asymmetry": 0.07, "isotope": "17O", "quadrupole_coupling_size_MHz": 7.41, "highest_NQR_line_MHz": 2.22}, "N1": {"Vzz_1e21_V_per_m2": -6.56, "asymmetry": 0.39, "isotope": "14N", "quadrupole_coupling_size_MHz": 3.24, "highest_NQR_line_MHz": 2.75}, "N2": {"Vzz_1e21_V_per_m2": 6.41, "asymmetry": 0.48, "isotope": "14N", "quadrupole_coupling_size_MHz": 3.17, "highest_NQR_line_MHz": 2.75}, "S": {"Vzz_1e21_V_per_m2": 2.32, "asymmetry": 0.9, "isotope": "33S", "quadrupole_coupling_size_MHz": 3.89, "highest_NQR_line_MHz": 2.19}, "Cl": {"Vzz_1e21_V_per_m2": 34.7, "asymmetry": 0.1, "Vzz_axis": "towards a neighbouring C", "isotope": "35Cl", "quadrupole_coupling_size_MHz": 68.5, "highest_NQR_line_MHz": 34.3}}}, "ground_state": {"method": "r²SCAN+rVV10", "program": "dft", "energy_above_hull_meV_per_atom": 291, "magnetic_order": "none"}, "notes_on_the_results": {"notes": ["By Löwdin's projections, Cl's p orbital along the axis of Vzz holds 1.28 electrons, and the two across it 1.94 each on average. These counts move charge from anions to cations, so they compare only between sites with like neighbours, and to about 0.03 electron. In our tests such counts followed large changes of a gradient, but not always those of about 10%.", "Where the asymmetry is near 1, Vzz's sign and axis say little.", "The remaining notes are on the crystal's structure and ground state.", "Its volume ends 6% smaller than in the measured structure from which it began. The calculation leaves out thermal and zero-point expansion."]}, "run_times": {"this_property": ["r²SCAN+rVV10 single point with electric field gradients (56 atoms, 72 k-points): 32 s on 16 vCPUs (Intel Xeon).", "r²SCAN+rVV10 single point (56 atoms, 72 k-points): 47 s on 16 vCPUs (Intel Xeon).", "Together these used 21 vCPU-minutes."]}}